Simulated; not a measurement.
{"formula": "NiCuGa4", "space_group": "I4/mcm", "property": "Bader charges", "method": {"name": "r²SCAN, with Bader's analysis of the density", "program": "our DFT code", "known_error": "In our tests on over 100 crystals, our DFT code's and VASP's mean charges of an element differed by 0.01 e in the median, and by about 0.3 e at most, in perchlorates, where our DFT code's match a calculation with all the electrons."}, "notes": ["A Bader charge is not an oxidation state: in a salt it's usually smaller, and in an alloy it also counts how the atoms share the space.", "Our own script averages the atoms' charges, and gives any maximum of the density on a bond between two like atoms of a non-metal or metalloid to those atoms.", "Electrons between the atoms, as in an electride, count as an atom's unless the density has a maximum there."], "values": {"mean_charges_e": {"Ni": -0.56, "Cu": -0.17, "Ga": 0.18}, "mean_basin_volumes_Å3": {"Ni": 12.9, "Cu": 13.3, "Ga": 15.3}}, "structure": {"cell": {"a": 5.951, "c": 9.878}, "sites": [["Ni", "4a", 0, 0, 0.25], ["Cu", "4c", 0, 0, 0], ["Ga", "16l", 0.1596, 0.6596, 0.136]], "relaxed_in": "r²SCAN", "starting_structure": "a calculated one from the Alexandria database"}, "ground_state": {"method": "r²SCAN", "program": "our DFT code", "energy_above_hull_meV_per_atom": 72, "magnetic_order": "none"}, "run_times": {"this_property": ["Our DFT code, r²SCAN single point with Bader charges (12 atoms, 600 k-points): 42 s on 4 vCPUs (AMD EPYC)."]}}